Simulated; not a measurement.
{"formula": "PbSe2", "space_group": "Pnnm", "property": "effective masses", "method": {"name": "r²SCAN+rVV10 without spin–orbit coupling or phonons, as the bare bands' conductivity masses, averaged over each edge's carriers at 300 K", "program": "The DFT code and BoltzTraP2 26.3.1"}, "notes": ["A carrier's mass is the harmonic mean over directions.", "The distance to the next band is the least at one k-point, among the states within 0.1 eV of the edge.", "Spin–orbit coupling on its heavy atoms can change the masses markedly.", "Coordinates of k are in the reciprocal axes of the conventional cell.", "The remaining notes are on the crystal's structure and ground state.", "Without spin–orbit coupling, the gap in r²SCAN+rVV10 of a compound of Pb, Bi or Po can be far wider than the real one, as it is in PbTe and Bi₂Te₃.", "With spin–orbit coupling a gap in r²SCAN+rVV10 is usually too narrow, so it needn't be nearer the real one than the gap without."], "caution": "Some of these results are doubtful; see the notes after them.", "values": {"electron_mass_mₑ": 0.62, "electron_masses_by_direction_mₑ": {"along c": 0.48, "along b": 0.7, "along a": 0.76}, "electron_density_of_states_mass_mₑ": 1.1, "effective_density_of_conduction_states_at_300_K_per_cm3": 2.7e+19, "conduction_bottom_at": "near k = (0.42, 0, 0)", "distance_to_the_next_conduction_band_eV": 0.0, "hole_mass_mₑ": 0.45, "hole_masses_by_direction_mₑ": {"along b": 0.19, "along a": 1.3, "along c": 1.8}, "hole_density_of_states_mass_mₑ": 0.88, "effective_density_of_valence_states_at_300_K_per_cm3": 2.1e+19, "valence_top_at": "Γ", "distance_to_the_next_valence_band_eV": 0.75}, "structure": {"cell": {"a": 5.656, "b": 7.416, "c": 4.458}, "sites": [["Pb", "2a", 0, 0, 0], ["Se", "4g", 0.1545, 0.3922, 0]], "relaxed_in": "r²SCAN+rVV10", "starting_structure": "a calculated one from the Alexandria database"}, "ground_state": {"method": "r²SCAN+rVV10", "program": "dft", "energy_above_hull_meV_per_atom": 107, "magnetic_order": "none"}, "notes_on_the_results": {"notes": ["The remaining notes are on the crystal's structure and ground state.", "Another structure of this formula, one from the Materials Project in space group I4/mcm, lies 76 meV per atom below the crystal."], "on_the_method": {"known_error": "Spin–orbit coupling takes much of this crystal's gap, so these masses can be far off, which our tests don't cover."}}, "run_times": {"this_property": ["r²SCAN+rVV10 single point with band energies (6 atoms, 120 k-points, bands at 60 k-points): 10 s on 4 vCPUs (AMD EPYC).", "r²SCAN+rVV10 single point with band energies, 5 runs (6 atoms, 120 k-points): from 8 s (bands at 251 k-points) to 11 s (bands at 252 k-points) on 16 vCPUs (AMD EPYC), summing to 48 s.", "BoltzTraP2, band interpolation and Boltzmann transport (6 atoms, 4 bands, 763 irreducible k-points): 23 s on 4 vCPUs (Intel Xeon).", "Together these used 15 vCPU-minutes."]}}